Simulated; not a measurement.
{"formula": "Ba2Pd(AsO4)2", "space_group": "C2/m", "property": "surface energy and band edges", "of": {"face": "(0 0 1)", "termination": "O, with O at 0.15 Å and Ba at 0.48 Å beneath it as cut"}, "method": {"name": "r²SCAN on a slab, with HSE06 for the band edges that are marked so", "program": "dft", "known_error": "In our tests on ten faces, ionisation energies were on average 0.4 eV off in HSE06 and 0.8 in r²SCAN, and up to 1.1 and 1.7 too low (MgO), and seven faces' affinities 0.3 and 0.4 eV off on average, and up to 0.9 and 1.2; the surface energy is untested."}, "notes": ["The cut breaks 12.0 Ba–O (2.73 to 3.10 Å) bonds per nm², for the two new faces together.", "The slab is bare and stoichiometric. A learned potential (PET-OMat) chose its cut and starting positions, from which r²SCAN relaxed it, with its middle held. A reconstruction may have been missed.", "The remaining notes are on the crystal's structure and ground state.", "In our tests on compounds of Rh, Ir, Pd, Pt or Au with oxygen or a halogen, the gap in r²SCAN was typically 30 to 50% narrower than HSE06's, which may itself be too wide."], "structure": {"cell": {"a": 12.477, "b": 5.365, "c": 7.104, "beta": 106.21}, "sites": [["Ba", "4i", 0.3284, 0, 0.2849], ["Pd", "2a", 0, 0, 0], ["As", "4i", 0.3644, 0, 0.7946], ["O", "4i", 0.2336, 0, 0.6441], ["O", "4i", 0.4567, 0, 0.6657], ["O", "8j", 0.1268, 0.2488, 0.0512]], "relaxed_in": "r²SCAN", "starting_structure": "a calculated one, made by putting other elements into a structure from the Materials Project or the Crystallography Open Database and relaxing it with the learned potential PET-OMat", "slab": {"atoms": 39, "thickness_A": 20.5, "surface_cell": {"a": 5.36, "b": 6.79, "gamma": 113.3}}}, "values": {"surface_energy_J_per_m2": 0.33, "ionisation_energy_eV": 5.52, "electron_affinity_eV": 3.53, "ionisation_energy_hse06_eV": 6.59, "electron_affinity_hse06_eV": 2.92, "gap_at_face_eV": 2.0, "tensile_surface_stress_averaged_over_directions_N_per_m": 0.7, "outer_atoms_move_out_from_slab_middle_A": {"O": -0.08}}, "ground_state": {"method": "r²SCAN", "program": "dft", "energy_above_hull_meV_per_atom": 13, "magnetic_order": "none"}, "run_times": {"this_property": ["The learned potential PET-OMat, first guess at the structure, which DFT may not use (13 atoms): 16 s on 4 vCPUs (AMD EPYC).", "The learned potential PET-OMat, screening and relaxations of candidate slabs, 3 runs (at most 128 atoms): from 63 s (1 face) to 9.8 min (14 faces) on 16 vCPUs, summing to 14 min.", "r²SCAN relaxation in a fixed cell, 6 runs (cell with vacuum): from 7 s (26 atoms, 9 k-points, 5 steps) to 32 s (39 atoms, 9 k-points, 7 steps) on 16 vCPUs, summing to 2.2 min.", "r²SCAN single point, 8 runs: from 17 s (13 atoms, 4×4×4 k-mesh) to 87 s (26 atoms, 16 k-points, cell with vacuum) on 4 vCPUs (Intel Xeon), summing to 5.4 min.", "r²SCAN single point, 4 runs (cell with vacuum): from 21 s (39 atoms, 8 k-points) to 67 s (65 atoms, 8 k-points) on 16 vCPUs (Intel Xeon), summing to 2.5 min.", "r²SCAN single point with band energies, 3 runs (cell with vacuum): from 19 s to 68 s (both of those: 39 atoms, 16 k-points, bands at 26 k-points) on 16 vCPUs, summing to 2.1 min.", "r²SCAN single point with band energies, 2 runs (13 atoms, bands at 1 k-point): 14 s (48 k-points) and 15 s (36 k-points) on 4 vCPUs (Intel Xeon).", "HSE06 single point, 4 runs: from 8 s (13 atoms, 48 k-points) to 73 s (39 atoms, 3 k-points, cell with vacuum) on 16 vCPUs, summing to 3.2 min.", "Together these used 6.9 vCPU-hours.", "These runs were for 3 cuts of its faces together."]}}